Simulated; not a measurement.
{"reaction": "HfCl3(OtBu) → HfCl3 + OtBu", "what": "Loss of OtBu from (tert-butoxo)trichlorohafnium as a radical, in the gas", "ligands": {"OtBu": "tert-butoxo"}, "about": "Each species is calculated as one uncharged molecule in vacuum, in its lowest form found, whatever its form in a real solid, liquid or vapour. Molecules are chosen to fill series, and some have never been made.", "series": ["Loss of OtBu from MCl3(OtBu) as a radical, in the gas", "Loss of X from HfCl3X as a radical, in the gas", "Loss of OtBu from Hf(OtBu)Z3 as a radical, in the gas"], "method": {"program": "The DFT code, in Gaussian basis sets, with all electrons and scalar relativity (X2C).", "structures": "Shapes, conformers and spins were searched with the learned potential OrbMol-v2. The lowest few of each spin were then relaxed in PBE0-D3(BJ), which also gave the harmonic vibrations. That used x2c-TZVPPall on C and H, and the energies' basis on other atoms.", "energies": "Single points on those structures, each with a search for lower electronic states, in x2c-TZVPPall (quadruple zeta from K on) with added diffuse functions, and with no counterpoise correction. Open shells are unrestricted, and so is a singlet where that lowers it. Each species has the spin that is lowest in ωB97M-V, which is the main method. ωB97M(2) is a double hybrid. Its second-order term can fail badly for a partly filled d shell, above all in the first row.", "CCSD(T)": "On restricted Hartree–Fock orbitals, in x2c-TZVPPall, plus MP2's change on going to x2c-QZVPPall with added diffuse functions. Hf to Hg instead have cc-pwCVTZ-PP and cc-pwCVQZ-PP, with core potentials. The valence is correlated, with any shells just under it, and the rest is frozen. It isn't extrapolated to a complete basis.", "thermal_terms": "An ideal gas at 1 bar, of rigid rotors with PBE0-D3(BJ)'s unscaled harmonic vibrations. The entropy of modes under about 100 cm⁻¹ is damped by Grimme's formula. Only one conformer counts, so entropies and free energies of floppy molecules are rough. All the methods share these terms, and the spin–orbit shift.", "charges_and_bond_orders": "Intrinsic charges and spin populations come from the DFT code's own form of intrinsic atomic orbitals, and bond orders are Wiberg–Mayer indices in similar orbitals.", "spin_orbit_coupling": "Its shift is that of self-consistent two-component PBE0, in a triple-zeta basis with spin–orbit core potentials on heavy atoms. A light degenerate radical has its first-order lowering instead, and a free F, Cl or Br atom has its hydride's shift plus that lowering (an atom's from the DFT code's built-in PBE atom)."}, "check_against_measurements": "This reaction counts as unchecked, as the check had too few cases like it. On 30 measured transition metals' bond enthalpies (nearly all to F, Cl or methyl, and none of them to Zr or Hf), ωB97M-V is off by a mean of 18 kJ/mol (4.8%), and passes the marks that were set beforehand.", "check_of_the_search": "Of 139 random reactions that were searched again, with 2.5 times the effort and other random starts, 0 of 263 species and 2 of 32 saddles came out over 4 kJ/mol lower. The largest fall in a barrier was 41 kJ/mol (13%). The reaction enthalpies moved by a mean of 0.1 kJ/mol (0.04%). That leaves out 1 whose repeat hadn't ended.", "products_less_reactants": {"enthalpy_at_298_K_kJ_per_mol": {"ωB97M-V": 523.1, "PBE0-D3(BJ)": 508.1, "r²SCAN-D4": 506.8, "ωB97M(2)": 534.0, "CCSD(T)": 542.6}, "agreement": "The 5 values agree on its sign. They span 36 kJ/mol, or 7% of ωB97M-V's.", "its_parts_kJ_per_mol": {"ωB97M-V electronic energy": 534.1, "spin–orbit shift": -1.4, "PBE0-D3(BJ) zero-point energy": -9.7, "heating to 298 K": 0.2}, "PBE0-D3(BJ)_entropy_at_298_K_J_per_mol_K": 178, "ωB97M-V_Gibbs_energy_at_1_bar_kJ_per_mol": {"298 K": 470, "500 K": 432, "700 K": 394}, "D3(BJ)_dispersion's_part_of_PBE0's_value_kJ_per_mol": 14.5}, "the_broken_bond_in_PBE0-D3(BJ)": {"ligand": "OtBu", "distances_Å": {"Hf–O": 1.855}, "bond_order": 1.19, "relaxed_force_constant_N_per_m": 505, "ligand's_intrinsic_charge_e": -0.22, "ligand's_Bader_charge_e": -0.55, "electronic_energy_to_part_the_unrelaxed_fragments_kJ_per_mol": 549, "their_relaxation_afterwards_kJ_per_mol": {"the rest": -24, "the ligand": -7}}, "ceilings_on_the_rate": {"method": "A rough ceiling, as no path was searched: the equilibrium constant, times the rate at which the two products would rejoin if every collision of hard spheres 5 Å across did so, and at most kT/h. A barrier to rejoining, a change of spin or the need to line up makes the real rate lower, perhaps by powers of ten. It's the forward rate alone, in the high-pressure limit, so a small molecule at a reactor's pressure can be far slower, and a surface far faster. The rates aren't checked against measurements, and an error of 10 kJ/mol changes one 8-fold at 300 °C. The methods share their entropies, whose error can be tenfold too, and isn't in the spread.", "200 °C": {"log10_of_the_rate_per_s": {"ωB97M-V": -38.6, "PBE0-D3(BJ)": -36.9, "r²SCAN-D4": -36.8, "ωB97M(2)": -39.8, "CCSD(T)": -40.7}, "spread_across_methods_in_powers_of_ten": 3.9, "in_ωB97M-V": {"set_by": "the products' parting", "ΔH_kJ_per_mol": 521, "log10_of_the_prefactor_of_exp(−ΔH/RT)_per_s": 19.0}}, "300 °C": {"log10_of_the_rate_per_s": {"ωB97M-V": -28.5, "PBE0-D3(BJ)": -27.1, "r²SCAN-D4": -27.0, "ωB97M(2)": -29.4, "CCSD(T)": -30.2}, "spread_across_methods_in_powers_of_ten": 3.3, "in_ωB97M-V": {"set_by": "the products' parting", "ΔH_kJ_per_mol": 520, "log10_of_the_prefactor_of_exp(−ΔH/RT)_per_s": 19.0}}, "400 °C": {"log10_of_the_rate_per_s": {"ωB97M-V": -21.4, "PBE0-D3(BJ)": -20.2, "r²SCAN-D4": -20.1, "ωB97M(2)": -22.2, "CCSD(T)": -22.9}, "spread_across_methods_in_powers_of_ten": 2.8, "in_ωB97M-V": {"set_by": "the products' parting", "ΔH_kJ_per_mol": 519, "log10_of_the_prefactor_of_exp(−ΔH/RT)_per_s": 18.9}}}, "species": [{"species": "HfCl3(OtBu)", "name": "(tert-butoxo)trichlorohafnium", "formula": "C4H9Cl3HfO", "spin": "singlet", "starts_relaxed": {"by the learned potential": 24, "by DFT, until clearly higher": 2}, "in_PBE0-D3(BJ)": {"bonds_to_the_centre": [{"ligand": "Cl", "count": 3, "distances_Å": {"Hf–Cl": 2.328}, "bond_order": 1.0, "relaxed_force_constant_N_per_m": 241, "ligand's_intrinsic_charge_e": -0.36}, {"ligand": "OtBu", "count": 1, "distances_Å": {"Hf–O": 1.855}, "bond_order": 1.19, "relaxed_force_constant_N_per_m": 505, "ligand's_intrinsic_charge_e": -0.22}], "angles_degrees": {"Cl–Hf–Cl": [111], "Cl–Hf–O": [108]}, "centre's_charge_e": {"intrinsic": 1.31, "Bader": 2.49}, "dipole_moment_D": 3.78, "highest_filled_level_eV": -8.9, "orbital_gap_eV": 7.72, "zero_point_energy_kJ_per_mol": 339.1, "entropy_at_298_K_J_per_mol_K": 492, "strongest_harmonic_infrared_bands_[cm⁻¹,km/mol]": [[382, 165], [1090, 396], [1215, 275], [1395, 49], [3143, 102]], "atoms_Å": "Hf 0.000 0.000 0.000; Cl 0.903 -1.821 -1.135; Cl -2.192 -0.441 0.649; Cl 1.312 0.553 1.843; C 0.723 2.097 -3.317; C -0.008 2.546 -2.064; C -1.454 2.902 -2.365; C 0.714 3.697 -1.385; O -0.016 1.450 -1.157; H 0.218 1.241 -3.767; H 1.748 1.809 -3.079; H 0.751 2.905 -4.049; H -1.978 3.178 -1.449; H -1.500 3.744 -3.057; H -1.970 2.054 -2.817; H 1.736 3.411 -1.133; H 0.198 3.984 -0.468; H 0.751 4.563 -2.048"}}, {"species": "HfCl3", "name": "hafnium trichloride", "formula": "Cl3Hf", "spin": "doublet", "⟨S²⟩_in_ωB97M-V": 0.751, "starts_relaxed": {"by the learned potential": 16, "by DFT, until clearly higher": 5}, "in_PBE0-D3(BJ)": {"bonds_to_the_centre": [{"ligand": "Cl", "count": 3, "distances_Å": {"Hf–Cl": 2.307}, "bond_order": 1.06, "relaxed_force_constant_N_per_m": 251, "ligand's_intrinsic_charge_e": -0.33}], "angles_degrees": {"Cl–Hf–Cl": [120]}, "centre's_charge_e": {"intrinsic": 1.0, "Bader": 1.93}, "centre's_intrinsic_spin_population": 1.05, "dipole_moment_D": 0.0, "highest_filled_level_eV": -6.13, "orbital_gap_eV": 3.63, "zero_point_energy_kJ_per_mol": 8.3, "entropy_at_298_K_J_per_mol_K": 347, "strongest_harmonic_infrared_bands_[cm⁻¹,km/mol]": [[393, 173]], "atoms_Å": "Hf 0.000 0.000 0.000; Cl 0.525 -2.243 0.124; Cl -2.089 0.659 -0.722; Cl 1.567 1.585 0.594"}}, {"species": "OtBu", "name": "tert-butoxyl radical", "formula": "C4H9O", "smiles": "CC(C)(C)[O]", "spin": "doublet", "⟨S²⟩_in_ωB97M-V": 0.754}], "run_times": ["search over shapes, conformers and spins, with the learned potential OrbMol-v2, 3 runs (4 to 18 atoms): 13 to 87 s each on 4 vCPUs (AMD EPYC, Intel Xeon).", "PBE0-D3(BJ) relaxations and vibrations, in the DFT code (18 atoms): 519 s on 8 vCPUs (AMD EPYC).", "single points in four functionals, with PBE0's charges and bond orders, in the DFT code (18 atoms): 199 s on 8 vCPUs (AMD EPYC).", "PBE0-D3(BJ) relaxations and vibrations, in the DFT code, 2 runs (4 to 14 atoms): 50 to 500 s each on 4 vCPUs (AMD EPYC).", "single points in four functionals, with PBE0's charges and bond orders, in the DFT code, 2 runs (4 to 14 atoms): 69 to 85 s each on 4 vCPUs (AMD EPYC).", "PBE0 single points without and with spin–orbit coupling, in the DFT code (18 atoms): 23 s on 8 vCPUs (AMD EPYC).", "CCSD(T) in a triple-zeta basis, and MP2 in a quadruple-zeta one, in the DFT code (18 atoms): 511 s on 32 vCPUs (AMD EPYC).", "PBE0 single points without and with spin–orbit coupling, in the DFT code, 2 runs (4 to 14 atoms): 28 to 50 s each on 4 vCPUs (AMD EPYC).", "CCSD(T) in a triple-zeta basis, and MP2 in a quadruple-zeta one, in the DFT code (4 atoms): 118 s on 8 vCPUs (AMD EPYC).", "CCSD(T) in a triple-zeta basis, and MP2 in a quadruple-zeta one, in the DFT code (14 atoms): 158 s on 16 vCPUs (AMD EPYC).", "PBE0-D3(BJ) single points of the two unrelaxed fragments, in the DFT code (14 atoms): 20 s on 8 vCPUs (AMD EPYC)."]}